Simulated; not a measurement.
{"material": "amorphous Zr₅₂Hf₂₆Y₂₂ oxide", "family": "amorphous high-κ oxides", "design": {"base": "Zr", "second": "Y", "second_percent": 22, "third": "Hf", "third_percent": 26, "fourth": null, "fourth_percent": 0, "nitrogen": 0}, "nominal_atomic_percent": {"Hf": 9.0, "O": 65.4, "Y": 7.61, "Zr": 17.99}, "method": "One cell of this glass, which learned potentials quenched from the melt and DFT then relaxed. One cell's values scatter about the glass's. Springs kept the hot anions from pairing. So fast a quench leaves more disorder than a real glass has, and the composition may really crystallise or unmix. VASP then calculated the cells in r²SCAN+rVV10 at one k-point, without spin. A cell counts as relaxed if no force is over 0.15 eV/Å. A learned potential proposes how the ions follow a strain or a field, and directions in which it slides are pinned. That can leave one cell's modulus a fifth too high. The moduli are Voigt's averages, an upper bound. Neighbours are counted within 1.32 times the cation's usual distance to its three nearest anions, and their means are over the cations. The mean bond length averages each kind of bond's median. The formation energy is from the elements' crystals and molecules, whose runs had their own cutoff and k-meshes, with no correction. The electrons' responses are plain r²SCAN's. The spectrum is of independent electrons on a finer mesh, with the empty bands raised by HSE06's shift. Tauc's line is fitted where α is 30,000 to 200,000 per cm, and no gap is given where it ends well below the cells' lowest transitions. The index is at 633 nm, from ε∞ in a finite field, with that spectrum's dispersion.", "check_against_measurements": {"summary": "Against measurements on dense films and bulk glasses of oxides and oxynitrides, this method's mean error, and its root-mean-square error in a change, were: density 1% low and 5% (45 cases); Young's modulus 18% low and 21% (29 cases); index 1% high and 3% (34 cases); dielectric constant κ 3% low and 37% (76 cases); Tauc gap 13% low and 23% (31 cases, and 1 with no value). Over amorphous materials of all sorts, they were 1% high and 2% for 50 bond lengths, and 1% high and 13% for 53 coordination numbers. No formation energy or thermal conductivity was compared.", "properties": {"density": {"bar": "met", "least_change_taken_as_resolved": "12%"}, "Young's modulus": {"bar": "missed, with an error in a change of 21% (23% among films), against a bar of 11% and 64% for predicting no change", "least_change_taken_as_resolved": "26%"}, "refractive index": {"bar": "missed, with an error in a change of 4.1% among films, against a bar of 3.5% and 19% for predicting no change", "least_change_taken_as_resolved": "7%"}, "dielectric constant κ": {"bar": "missed, with an error in a change of 37% (45% among films), against a bar of 15% and 90% for predicting no change", "least_change_taken_as_resolved": "57%"}, "Tauc gap": {"bar": "missed, with an error in a change of 23%, against a bar of 9% and 39% for predicting no change", "least_change_taken_as_resolved": "26%"}, "mean bond length": {"bar": "missed, with an error in a change of 2.7% among films, against a bar of 2% and 22% for predicting no change", "least_change_taken_as_resolved": "4%"}, "mean coordination number": {"bar": "missed, with an error in a change of 13% (15% among films), against a bar of 10% and 69% for predicting no change", "least_change_taken_as_resolved": "17%"}}}, "known_limit": "In the comparison with measurements, five of nine films with much La or Zr had a calculated κ of 1.6 to 1.8 times the measured one, though two of LaLuO₃ had a third too little. So a rise in κ that comes from adding either may not be real.", "atoms_in_the_cell": {"Hf": 9, "O": 66, "Y": 8, "Zr": 18}, "density_g_per_cm3": 6.205, "youngs_modulus_gpa": 117.961, "mean_coordination": 6.4, "mean_bond_length_angstrom": 2.168, "formation_energy_ev_per_atom": -3.702, "bulk_modulus_gpa": 126.863, "shear_modulus_gpa": 43.851, "failures": [], "structure_from_the_learned_potential": {"cubic_cell_side_angstrom": 11.042, "positions_angstrom": {"Hf": [[3.508, 1.762, 5.618], [3.475, 3.777, 2.885], [6.195, 1.789, 3.523], [1.616, 8.488, 10.201], [3.114, 5.94, 10.705], [2.435, 0.137, 8.39], [1.317, 10.517, 4.702], [5.675, 8.061, 0.301], [0.043, 4.965, 10.029]], "O": [[8.935, 9.79, 3.354], [1.645, 8.864, 5.789], [8.597, 9.89, 10.322], [1.717, 9.577, 2.891], [10.505, 10.202, 5.638], [2.149, 9.153, 8.313], [5.024, 3.031, 10.299], [5.448, 0.943, 5.279], [9.333, 6.089, 9.065], [8.976, 5.102, 6.167], [9.57, 2.698, 2.928], [5.605, 8.77, 7.649], [7.272, 7.818, 9.299], [5.171, 2.794, 1.928], [10.235, 0.724, 0.788], [7.764, 2.867, 6.936], [10.944, 9.003, 0.57], [4.067, 0.165, 7.12], [6.832, 0.913, 9.567], [1.324, 6.529, 9.633], [10.415, 4.517, 4.048], [1.667, 2.17, 8.502], [3.747, 5.463, 3.919], [3.779, 1.117, 9.519], [0.179, 0.74, 3.43], [1.743, 2.786, 2.236], [5.729, 9.835, 10.503], [8.634, 7.778, 5.335], [9.625, 1.317, 9.138], [7.474, 7.875, 1.253], [7.673, 4.528, 1.446], [8.126, 1.073, 4.483], [6.75, 9.351, 4.712], [3.892, 7.753, 9.942], [4.041, 9.073, 4.681], [5.596, 6.102, 10.674], [3.425, 0.002, 1.144], [7.098, 3.629, 4.149], [4.667, 3.023, 4.35], [3.914, 4.888, 1.208], [7.038, 10.876, 7.001], [2.96, 0.564, 3.995], [0.941, 6.802, 4.161], [0.257, 10.948, 8.127], [10.475, 6.119, 0.686], [10.784, 8.639, 9.243], [4.754, 8.327, 1.968], [6.874, 5.829, 7.544], [3.899, 5.216, 8.913], [10.491, 2.316, 5.738], [4.24, 2.942, 7.224], [1.925, 4.176, 10.353], [2.212, 3.246, 4.828], [7.438, 3.8, 9.848], [2.189, 7.382, 0.853], [8.831, 9.233, 7.5], [1.74, 0.805, 6.301], [6.486, 6.486, 3.953], [4.382, 6.502, 6.523], [10.356, 3.784, 8.453], [7.551, 1.37, 1.619], [5.574, 0.089, 2.627], [9.406, 6.739, 3.016], [1.504, 10.66, 10.376], [10.135, 3.669, 0.294], [10.581, 7.138, 6.85]], "Y": [[2.954, 7.206, 5.016], [8.55, 2.138, 10.821], [6.042, 1.685, 7.705], [9.11, 7.735, 10.748], [5.549, 5.059, 5.177], [1.426, 0.568, 1.47], [5.231, 0.875, 0.254], [0.538, 7.739, 2.173]], "Zr": [[8.75, 3.267, 5.092], [10.2, 6.377, 4.938], [9.505, 4.687, 1.965], [3.971, 9.987, 2.771], [8.338, 4.368, 8.213], [10.939, 1.909, 7.671], [8.522, 7.252, 7.432], [5.156, 6.821, 8.345], [7.109, 9.922, 8.939], [0.543, 2.736, 3.918], [9.164, 0.612, 2.608], [5.273, 9.924, 6.019], [7.596, 7.895, 3.358], [5.884, 4.314, 0.505], [0.242, 9.011, 7.245], [8.46, 10.157, 5.481], [10.438, 10.628, 10.049], [3.372, 3.199, 9.113]]}}, "structure_relaxed_by_dft": {"cubic_cell_side_angstrom": 11.031, "positions_angstrom": {"Hf": [[3.514, 1.762, 5.604], [3.473, 3.756, 2.885], [6.205, 1.779, 3.515], [1.637, 8.483, 10.195], [3.113, 5.929, 10.711], [2.426, 0.139, 8.379], [1.32, 10.506, 4.701], [5.704, 8.042, 0.287], [0.042, 4.965, 10.017]], "O": [[8.937, 9.761, 3.349], [1.616, 8.84, 5.772], [8.593, 9.882, 10.32], [1.735, 9.555, 2.894], [10.494, 10.216, 5.646], [2.146, 9.142, 8.291], [5.023, 3.038, 10.261], [5.456, 0.943, 5.279], [9.324, 6.088, 9.061], [8.948, 5.115, 6.161], [9.566, 2.694, 2.922], [5.632, 8.761, 7.631], [7.229, 7.801, 9.343], [5.161, 2.782, 1.916], [10.23, 0.727, 0.79], [7.762, 2.863, 6.926], [10.966, 9.019, 0.573], [4.06, 0.176, 7.104], [6.829, 0.912, 9.568], [1.324, 6.532, 9.631], [10.404, 4.514, 4.054], [1.665, 2.174, 8.468], [3.749, 5.44, 3.926], [3.765, 1.123, 9.505], [0.182, 0.728, 3.423], [1.745, 2.772, 2.224], [5.716, 9.83, 10.5], [8.611, 7.811, 5.338], [9.607, 1.313, 9.126], [7.495, 7.856, 1.24], [7.663, 4.527, 1.43], [8.117, 1.067, 4.466], [6.73, 9.367, 4.685], [3.877, 7.762, 9.932], [4.015, 9.071, 4.688], [5.537, 6.086, 10.678], [3.416, 10.993, 1.126], [7.096, 3.627, 4.123], [4.676, 3.006, 4.343], [3.897, 4.876, 1.226], [7.042, 10.875, 6.998], [2.968, 0.558, 3.985], [0.931, 6.783, 4.155], [0.258, 10.94, 8.11], [10.475, 6.128, 0.693], [10.786, 8.635, 9.246], [4.849, 8.311, 2.002], [6.857, 5.816, 7.556], [3.876, 5.222, 8.898], [10.479, 2.314, 5.715], [4.244, 2.954, 7.197], [1.921, 4.175, 10.349], [2.218, 3.239, 4.807], [7.428, 3.792, 9.839], [2.198, 7.366, 0.868], [8.825, 9.22, 7.521], [1.736, 0.806, 6.286], [6.499, 6.469, 3.99], [4.373, 6.502, 6.517], [10.356, 3.783, 8.441], [7.543, 1.359, 1.623], [5.552, 0.098, 2.616], [9.38, 6.734, 3.021], [1.509, 10.663, 10.342], [10.115, 3.68, 0.289], [10.548, 7.131, 6.846]], "Y": [[2.947, 7.188, 5.002], [8.547, 2.133, 10.817], [6.034, 1.697, 7.707], [9.118, 7.729, 10.726], [5.537, 5.03, 5.196], [1.427, 0.557, 1.466], [5.218, 0.868, 0.251], [0.527, 7.731, 2.175]], "Zr": [[8.738, 3.267, 5.081], [10.171, 6.381, 4.934], [9.492, 4.696, 1.967], [3.971, 9.953, 2.76], [8.331, 4.365, 8.207], [10.923, 1.897, 7.645], [8.492, 7.238, 7.414], [5.138, 6.822, 8.34], [7.1, 9.92, 8.941], [0.536, 2.736, 3.904], [9.16, 0.599, 2.612], [5.268, 9.924, 6.009], [7.554, 7.904, 3.34], [5.871, 4.297, 0.506], [0.231, 8.999, 7.245], [8.455, 10.131, 5.492], [10.431, 10.622, 10.041], [3.36, 3.202, 9.09]]}}, "run_times": ["melt and quench on the learned potential PET-MAD-S 1.6 (with VASP's single points, to correct its pressure), 6 runs (96 to 101 atoms): 5,126 to 9,340 s each on 4 vCPUs (AMD EPYC, Intel Xeon).", "r²SCAN+rVV10 relaxation in VASP, 6 runs (96 to 101 atoms): 280 to 590 s each on 16 vCPUs (AMD EPYC, Intel Xeon).", "r²SCAN response to a field in VASP, 4 runs (96 to 101 atoms): 1,079 to 2,159 s each on 16 vCPUs (AMD EPYC, Intel Xeon).", "r²SCAN+rVV10 force constants in VASP, 4 runs (96 to 101 atoms): 342 to 514 s each on 16 vCPUs (AMD EPYC, Intel Xeon).", "r²SCAN+rVV10 elastic constants in VASP, 6 runs (96 to 101 atoms): 674 to 1,317 s each on 16 vCPUs (AMD EPYC, Intel Xeon).", "HSE06 levels in VASP, 4 runs (96 to 101 atoms): 209 to 471 s each on 16 vCPUs (AMD EPYC, Intel Xeon).", "r²SCAN optical spectrum in VASP, 4 runs (96 to 101 atoms): 516 to 1,154 s each on 16 vCPUs (AMD EPYC, Intel Xeon)."]}